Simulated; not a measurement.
{"formula": "Ag2HgSnTe2Se2", "space_group": "C2", "property": "surface energy and band edges", "of": {"face": "(0 0 1)", "terminations": ["half a plane of Hg, with Te at 0.78 Å beneath it as cut", "half a plane of Hg, with Te at 0.78 Å beneath it as cut"]}, "method": {"name": "r²SCAN+rVV10 on a slab, with HSE06 for the band edges that are marked so", "program": "dft", "known_error": "In our tests on ten faces, ionisation energies were on average 0.4 eV off in HSE06 and 0.8 in r²SCAN, and up to 1.1 and 1.7 too low (MgO), and seven faces' affinities 0.3 and 0.4 eV off on average, and up to 0.9 and 1.2; the surface energy is untested."}, "notes": ["The cut leaves half of one plane on each side, and a face that ends in a whole plane can have very different values.", "The cut breaks 4.6 Ag–Te (2.75 Å), 2.3 Hg–Se (2.76 Å) and 2.3 Hg–Te (2.79 Å) bonds per nm², for the two new faces together.", "The slab's two sides end in the same planes, but their atoms may lie differently, so its energy and stress are their means, and any pair of numbers has one for each.", "The slab is bare and stoichiometric. A learned potential (PET-OMat) chose its cut and starting positions, from which r²SCAN+rVV10 relaxed it, with its middle held. A reconstruction may have been missed.", "The remaining notes are on the crystal's structure and ground state.", "r²SCAN+rVV10 puts Cu's and Ag's filled d levels too high, so such a compound's gap is typically 0.6 to 1.1 eV too narrow, and can close.", "With spin–orbit coupling a gap in r²SCAN+rVV10 is usually too narrow, so it needn't be nearer the real one than the gap without."], "caution": "Some of these results are doubtful; see the notes after them.", "structure": {"cell": {"a": 13.912, "b": 6.209, "c": 6.188, "beta": 115.49}, "sites": [["Ag", "4c", 0.248, 0, 0.2865], ["Hg", "2a", 0, 0.5561, 0], ["Sn", "2b", 0, 0.0571, 0.5], ["Te", "4c", 0.1367, 0.7865, 0.861], ["Se", "4c", 0.1193, 0.2726, 0.3583]], "relaxed_in": "r²SCAN+rVV10", "starting_structure": "a calculated one from the Open Quantum Materials Database", "slab": {"atoms": 64, "thickness_A": 22.3, "surface_cell": {"a": 7.62, "b": 11.62, "gamma": 102.7}}}, "values": {"mean_surface_energy_J_per_m2": 0.35, "ionisation_energy_eV": [5.13, 5.1], "electron_affinity_eV": [5.01, 4.98], "ionisation_energy_hse06_eV": [5.42, 5.4], "electron_affinity_hse06_eV": [4.97, 4.94], "mean_tensile_surface_stress_averaged_over_directions_N_per_m": 0.3, "outer_atoms_move_out_from_slab_middle_A": [{"Hg": -1.27}, {"Hg": -1.3}]}, "ground_state": {"method": "r²SCAN+rVV10", "program": "dft", "energy_above_hull_meV_per_atom": 39, "magnetic_order": "none"}, "notes_on_the_results": {"notes": ["Relaxing moves Hg atoms by up to 1.4 Å, so the values are of a face that has rearranged, and may no longer end as it was cut.", "The values leave out spin–orbit coupling, which takes the crystal's gap from 0.12 to 0.00 eV, and can move both band edges. If it inverts the bands, the real face may have states that cross the gap.", "Another cut of this face gives 0.37 J/m².", "The remaining notes are on the crystal's structure and ground state.", "The crystal's relaxation moved far from the starting structure."]}, "run_times": {"this_property": ["The learned potential PET-OMat, first guess at the structure, which DFT may not use (8 atoms): 13 s on 4 vCPUs (Intel Xeon).", "The learned potential PET-OMat, screening and relaxations of candidate slabs, 3 runs (at most 128 atoms): from 67 s (1 face) to 4.1 min (15 faces) on 16 vCPUs, summing to 6.4 min.", "r²SCAN+rVV10 relaxation in a fixed cell, 11 runs (cell with vacuum): from 61 s (32 atoms, 16 k-points, 6 steps) to 8.5 min (64 atoms, 18 k-points, 8 steps) on 16 vCPUs (AMD EPYC), summing to 33 min.", "r²SCAN+rVV10 single point, 25 runs: from 26 s (16 atoms, 105 k-points) to 6.6 min (64 atoms, 40 k-points, cell with vacuum) on 16 vCPUs (AMD EPYC), summing to 57 min.", "r²SCAN+rVV10 single point, 2 runs: 38 s (8 atoms, 150 k-points) and 47 s (24 atoms, 9 k-points, cell with vacuum) on 4 vCPUs (AMD EPYC).", "r²SCAN+rVV10 single point with band energies, 4 runs (cell with vacuum): from 61 s (32 atoms, 25 k-points, bands at 16 k-points) to 4.0 min (64 atoms, 12 k-points, bands at 17 k-points) on 16 vCPUs (AMD EPYC), summing to 12 min.", "r²SCAN+rVV10 single point with band energies, 2 runs (8 atoms, bands at 1 k-point): 10 s (75 k-points) and 14 s (60 k-points) on 4 vCPUs (AMD EPYC).", "HSE06 single point with band energies, 2 runs (8 atoms, 60 k-points): 45 s (bands at 1 k-point) and 47 s (bands at 5 k-points) on 16 vCPUs (AMD EPYC).", "HSE06 single point, 2 runs: 2.2 min (8 atoms, 60 k-points) and 14 min (24 atoms, 9 k-points, cell with vacuum) on 16 vCPUs (AMD EPYC).", "HSE06 single point, 2 runs (48 atoms, 6 k-points, cell with vacuum): 56 min to 3.8 h each on 32 vCPUs (AMD EPYC).", "Together these used 185 vCPU-hours.", "These runs were for 5 cuts of its faces together."]}}